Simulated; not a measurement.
{"formula": "Ba5As2OSe", "space_group": "Cmc2_1", "property": "band gap", "method": {"name": "HSE06, without phonons or spin–orbit coupling, but for the values that name the coupling", "program": "dft", "known_error": "In our tests on 150 semiconductors to which it gave 1 to 4 eV, HSE06 missed the measured gap by 0.3 eV on average, and was up to about 1 eV too narrow in ionic ones."}, "notes": ["Coordinates of k are in the reciprocal axes of the conventional cell."], "structure": {"cell": {"a": 4.717, "b": 18.728, "c": 13.606}, "sites": [["Ba", "4a", 0, 0.0092, 0], ["Ba", "4a", 0, 0.2831, 0.2987], ["Ba", "4a", 0, 0.3418, 0.6241], ["Ba", "4a", 0, 0.3506, 0.9826], ["Ba", "4a", 0, 0.4775, 0.2335], ["As", "4a", 0, 0.1052, 0.2993], ["As", "4a", 0, 0.1463, 0.6529], ["O", "4a", 0, 0.4767, 0.5663], ["Se", "4a", 0, 0.1806, 0.96]], "relaxed_in": "r²SCAN+rVV10", "starting_structure": "a calculated one from the Alexandria database"}, "values": {"band_gap_eV": 1.14, "gap_type": "direct", "valence_top_at": "zone-boundary point k = (0, 1, 0)", "conduction_bottom_at": "zone-boundary point k = (0, 1, 0)", "least_direct_gap_eV": 1.14, "band_gap_with_spin_orbit_eV": 1.09}, "ground_state": {"method": "r²SCAN+rVV10", "program": "dft", "energy_above_hull_meV_per_atom": 46, "band_gap_eV": 0.82, "magnetic_order": "none"}, "notes_on_the_results": {"notes": ["The gap with spin–orbit coupling is HSE06's, less the 0.05 eV that the coupling takes from the gap in r²SCAN on this structure."]}, "run_times": {"this_property": ["HSE06 single point with band energies (18 atoms, 24 k-points, bands at 3 k-points): 64 s on 32 vCPUs (AMD EPYC).", "r²SCAN single point, 2 runs (18 atoms): 32 s (20 k-points) and 72 s (80 k-points) on 4 vCPUs (AMD EPYC).", "r²SCAN single point with band energies, 2 runs (18 atoms, 40 k-points): 23 s (bands at 18 k-points) and 51 s (bands at 66 k-points) on 16 vCPUs (AMD EPYC).", "r²SCAN+SOC single point with band energies (18 atoms, 24 k-points, with a search for the band edges over many further k-points): 2.3 min on 16 vCPUs (AMD EPYC).", "Together these used 97 vCPU-minutes.", "Of these, the runs added for a study of the band edges with spin–orbit coupling (methods run: r²SCAN, r²SCAN+SOC) used 63 vCPU-minutes.", "A calculation may also rest on runs that weren't added for it."]}}